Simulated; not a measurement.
{"material": "amorphous Sb₄₀Ge₂₅Te₃₅", "family": "selector and phase-change alloys", "design": {"base": "Ge", "second": "Te", "second_percent": 35, "third": "Sb", "third_percent": 40, "fourth": null, "fourth_percent": 0}, "nominal_atomic_percent": {"Ge": 25.0, "Sb": 40.0, "Te": 35.0}, "method": "One cell of this glass, which learned potentials quenched from the melt and DFT then relaxed. One cell's values scatter about the glass's. The melts were cooled under a load, which was chosen to bring six trial glasses near their measured densities. So fast a quench leaves more disorder than a real glass has, and the composition may really crystallise or unmix. VASP then calculated the cells in r²SCAN+rVV10 at one k-point, without spin. A cell counts as relaxed if no force is over 0.15 eV/Å. A learned potential proposes how the ions follow a strain or a field, and directions in which it slides are pinned. That can leave one cell's modulus a fifth too high. The moduli are Voigt's averages, an upper bound. Neighbours are counted within 0.4 Å of the sum of their covalent radii but not across four-membered rings, and their means are over the atoms. The mean bond length averages each kind of bond's median. The formation energy is from the elements' crystals and molecules, whose runs had their own cutoff and k-meshes, with no correction. The electrons' responses are plain r²SCAN's. The spectrum is of independent electrons on a finer mesh, with the empty bands raised by HSE06's shift. Tauc's line is fitted where α is 100,000 to 400,000 per cm. The index is at 1550 nm, from that spectrum alone. The index leaves out the defects' absorption, below the Tauc gap or under 0.25 eV in r²SCAN. A nearly gapless cell's index can be a fifth from the others'.", "check_against_measurements": {"summary": "Against measurements on chalcogenide films and glasses, this method's mean error, and its root-mean-square error in a change, were: density 3% low and 4% (32 cases, and 1 with no value); Young's modulus 14% low and 20% (32 cases); index 7% high and 11% (18 cases); dielectric constant κ 4% high and 24% (8 cases, and 2 with no value); Tauc gap 22% low and 29% (27 cases). Over amorphous materials of all sorts, they were 1% high and 2% for 50 bond lengths, and 1% high and 13% for 53 coordination numbers. Between like materials the Tauc gap did no better than predicting no change. There were too few cases to judge dielectric constant κ. No formation energy or thermal conductivity was compared.", "properties": {"density": {"bar": "met", "least_change_taken_as_resolved": "10%"}, "Young's modulus": {"bar": "missed, with an error in a change of 20%, against a bar of 13% and 44% for predicting no change", "least_change_taken_as_resolved": "22%"}, "refractive index": {"bar": "missed, with an error in a change of 11%, against a bar of 3.5% and 22% for predicting no change", "least_change_taken_as_resolved": "13%"}, "mean bond length": {"bar": "missed, with an error in a change of 2.7% among films, against a bar of 2% and 22% for predicting no change", "least_change_taken_as_resolved": "4%"}, "mean coordination number": {"bar": "missed, with an error in a change of 13% (15% among films), against a bar of 10% and 69% for predicting no change", "least_change_taken_as_resolved": "17%"}}, "failed": {"Tauc gap, between like materials": "an error in a change of 29%, against a bar of 9% and 24% for predicting no change"}}, "atoms_in_the_cell": {"Ge": 25, "Sb": 40, "Te": 35}, "density_g_per_cm3": 5.811, "youngs_modulus_gpa": 30.716, "mean_coordination": 3.04, "mean_bond_length_angstrom": 2.779, "formation_energy_ev_per_atom": 0.067, "refractive_index": 5.342, "tauc_gap_ev": 0.276, "bulk_modulus_gpa": 20.889, "shear_modulus_gpa": 12.238, "hse06_gap_between_levels_at_gamma_ev": 0.406, "failures": ["It gave no response to a field. Its gap in r²SCAN is under 0.25 eV, which is too narrow for a finite field."], "structure_from_the_learned_potential": {"cubic_cell_side_angstrom": 14.629, "positions_angstrom": {"Ge": [[12.846, 1.681, 6.724], [6.905, 11.44, 6.91], [3.205, 9.265, 2.804], [6.257, 6.54, 2.427], [1.961, 0.813, 3.273], [14.445, 8.447, 10.145], [3.333, 13.594, 2.476], [0.749, 9.969, 11.826], [8.601, 6.813, 14.16], [10.789, 9.157, 1.571], [1.638, 6.87, 9.734], [4.943, 6.623, 4.56], [14.591, 1.019, 1.878], [12.375, 7.287, 10.733], [11.232, 13.302, 8.184], [3.032, 6.018, 0.829], [2.061, 12.623, 0.578], [0.724, 2.854, 0.425], [5.737, 4.741, 6.01], [10.083, 12.62, 12.026], [1.989, 2.819, 10.99], [8.988, 14.391, 14.343], [5.541, 13.572, 13.918], [12.88, 5.91, 7.291], [9.383, 4.651, 2.421]], "Sb": [[7.392, 13.486, 5.186], [1.323, 14.257, 5.566], [2.508, 6.708, 3.412], [12.565, 2.017, 3.318], [8.801, 7.354, 2.417], [5.981, 2.536, 4.477], [5.718, 5.606, 10.223], [1.275, 6.408, 13.466], [2.793, 10.076, 0.263], [11.042, 13.845, 3.385], [13.632, 9.674, 7.93], [9.084, 11.682, 14.379], [2.547, 1.988, 6.632], [2.736, 7.167, 7.394], [3.401, 10.026, 11.527], [0.203, 8.992, 14.263], [0.177, 3.522, 6.735], [5.72, 9.084, 5.693], [12.643, 8.74, 3.564], [0.008, 12.442, 11.207], [11.828, 5.897, 4.748], [9.587, 4.975, 10.795], [3.145, 3.152, 3.913], [7.93, 12.954, 10.401], [14.288, 11.135, 2.982], [8.042, 5.749, 7.034], [0.445, 4.512, 9.608], [5.172, 1.779, 9.564], [13.139, 4.886, 11.723], [11.132, 3.027, 1.006], [4.113, 4.295, 8.149], [11.041, 10.308, 5.428], [14.194, 4.424, 3.896], [3.353, 10.032, 8.584], [0.24, 7.756, 6.123], [14.295, 13.722, 14.569], [11.421, 2.765, 10.632], [3.437, 7.174, 11.659], [3.746, 12.743, 4.972], [11.309, 8.97, 12.507]], "Te": [[8.931, 10.978, 8.528], [9.719, 3.857, 4.89], [9.242, 11.443, 3.493], [2.456, 0.704, 9.513], [5.273, 7.185, 0.083], [7.689, 3.621, 9.184], [5.707, 10.057, 2.994], [8.346, 4.335, 13.222], [6.588, 7.778, 8.563], [9.374, 0.408, 9.214], [9.05, 1.066, 1.953], [13.832, 4.93, 0.879], [6.51, 11.214, 13.348], [11.161, 0.203, 12.998], [3.336, 3.363, 0.718], [4.32, 3.288, 12.032], [12.401, 11.835, 0.877], [13.445, 0.281, 8.866], [13.052, 12.411, 5.21], [6.873, 4.013, 1.787], [5.695, 14.356, 1.765], [11.957, 11.532, 10.501], [9.89, 0.133, 5.818], [5.654, 0.688, 6.701], [3.11, 13.8, 13.074], [8.484, 8.144, 5.273], [1.073, 11.809, 8.447], [11.248, 3.514, 7.917], [11.126, 7.647, 8.441], [11.364, 6.965, 14.57], [0.199, 1.907, 12.676], [2.096, 10.35, 4.968], [8.581, 8.444, 12.01], [5.067, 12.379, 8.538], [7.097, 0.675, 12.742]]}}, "structure_relaxed_by_dft": {"cubic_cell_side_angstrom": 14.716, "positions_angstrom": {"Ge": [[13.153, 1.867, 6.722], [7.023, 11.478, 6.85], [3.268, 9.429, 2.739], [6.259, 6.457, 2.345], [2.034, 0.741, 3.428], [14.465, 8.481, 10.204], [3.435, 13.643, 2.543], [0.638, 10.015, 11.896], [8.813, 6.789, 14.137], [10.807, 9.151, 1.482], [1.618, 6.969, 9.746], [5.007, 6.677, 4.495], [14.694, 0.996, 2.1], [12.459, 7.209, 10.839], [11.188, 13.444, 8.179], [3.014, 6.038, 0.879], [2.127, 12.768, 0.577], [0.773, 2.801, 0.597], [5.759, 4.846, 6.049], [9.956, 12.624, 12.065], [2.028, 2.753, 11.184], [9.023, 14.446, 14.345], [5.536, 13.687, 13.937], [12.974, 5.993, 7.264], [9.367, 4.623, 2.468]], "Sb": [[7.507, 13.644, 5.254], [1.525, 14.227, 5.739], [2.554, 6.876, 3.443], [12.579, 2.008, 3.466], [8.781, 7.31, 2.211], [5.968, 2.624, 4.528], [5.829, 5.737, 10.239], [1.384, 6.463, 13.508], [2.783, 10.199, 0.177], [11.186, 13.782, 3.457], [13.493, 9.752, 8.082], [9.063, 11.717, 14.503], [2.634, 1.958, 6.786], [2.602, 7.291, 7.361], [3.294, 10.181, 11.482], [0.228, 8.977, 14.34], [0.419, 3.735, 6.917], [5.801, 9.143, 5.514], [12.687, 8.671, 3.458], [14.351, 12.436, 11.399], [11.734, 5.939, 4.775], [9.797, 4.992, 10.875], [3.067, 3.14, 4.116], [7.852, 12.975, 10.345], [14.383, 11.038, 2.996], [8.065, 5.918, 7.078], [0.528, 4.523, 9.788], [5.286, 1.977, 9.73], [13.257, 4.797, 11.854], [11.156, 3.003, 1.067], [4.175, 4.361, 8.213], [11.119, 10.22, 5.409], [14.107, 4.429, 3.944], [3.033, 10.201, 8.498], [0.105, 8.057, 6.168], [14.408, 13.886, 0.087], [11.551, 2.702, 10.643], [3.458, 7.328, 11.636], [4.068, 12.897, 5.117], [11.416, 8.997, 12.569]], "Te": [[8.971, 10.972, 8.617], [9.668, 3.878, 4.998], [9.342, 11.498, 3.555], [2.675, 0.641, 9.773], [5.232, 7.125, 0.035], [7.811, 3.784, 9.236], [5.824, 10.075, 2.802], [8.422, 4.32, 13.251], [6.577, 7.915, 8.574], [9.357, 0.419, 9.3], [9.177, 1.056, 1.897], [14.105, 4.976, 1.065], [6.455, 11.264, 13.534], [11.247, 0.027, 13.026], [3.32, 3.393, 0.778], [4.365, 3.443, 12.114], [12.585, 11.875, 0.935], [13.462, 0.271, 8.798], [13.17, 12.387, 5.215], [6.904, 3.963, 1.689], [5.69, 14.588, 1.652], [11.769, 11.451, 10.499], [10.079, 0.159, 5.884], [5.755, 0.771, 6.711], [3.114, 13.931, 13.076], [8.554, 8.172, 5.137], [0.76, 12.088, 8.731], [11.354, 3.525, 7.913], [11.17, 7.627, 8.563], [11.492, 6.944, 14.647], [0.168, 1.947, 12.908], [2.445, 10.484, 5.079], [8.696, 8.46, 12.016], [5.019, 12.387, 8.368], [7.157, 0.609, 12.67]]}}, "run_times": ["melt and quench on a learned NEP in LAMMPS, and an anneal on PET-MAD-S 1.6, 6 runs (100 atoms): 1,322 to 1,473 s each on 4 vCPUs (AMD EPYC).", "r²SCAN+rVV10 relaxation in VASP, 6 runs (100 atoms): 510 to 1,568 s each on 16 vCPUs (AMD EPYC, Intel Xeon).", "r²SCAN response to a field in VASP, with no result, 3 runs: 51 to 114 s each on 16 vCPUs (AMD EPYC, Intel Xeon).", "r²SCAN+rVV10 elastic constants in VASP, 6 runs (100 atoms): 1,177 to 1,513 s each on 16 vCPUs (AMD EPYC).", "HSE06 levels in VASP, 4 runs (100 atoms): 131 to 220 s each on 16 vCPUs (AMD EPYC, Intel Xeon).", "r²SCAN optical spectrum in VASP, 4 runs (100 atoms): 686 to 1,056 s each on 16 vCPUs (AMD EPYC, Intel Xeon).", "r²SCAN response to a field in VASP (100 atoms): 4,519 s on 16 vCPUs (AMD EPYC).", "r²SCAN+rVV10 force constants in VASP (100 atoms): 596 s on 16 vCPUs (AMD EPYC)."]}